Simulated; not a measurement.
{"material": "amorphous SiO₂/largely crystalline HfO₂ with an oxide layer of 50% Ba and 50% P", "family": "dipole layers between amorphous silica and largely crystalline hafnia", "design": {"dopant": "P", "codopant": "Ba", "share": 50}, "added_cations_1e14_per_cm2": {"Ba": 3.63, "P": 3.63}, "method": "Learned potentials made this structure. NEP89 quenched the two films, and PET-MAD relaxed them, and then, with every mass set to 25 u, melted the middle of the stack at 5000 K, held it at 3200 K for 4.5 ps, cooled it to 1400 K in 9 ps and then to 100 K, and relaxed it. r²SCAN at 500 eV (PAW, Γ point, dipole correction) then relaxed it for up to 12 steps, towards 0.12 eV/Å. Atoms tagged 0 stayed where the potentials put them, and those tagged 2 moved as one body. The undoped stacks' and crystalline oxides' values were calculated beforehand in the DFT code, with the same PAW files. A threshold shift is the vacuum step of a blank, which is the same stack with a layer of HfO₂, less this stack's. In trials with P alone, no chain of bonds joined the silica to the hafnia in 3 of 16 cells. The shift of such a cell is that of two separate faces with the oxide between them, and not of a bonded gate stack.", "check_against_measurements": "This method missed its check: for six elements, differences between mean shifts were 0.32 V off, where 0.25 was allowed and predicting no change gives 0.44. That supports a large change's direction, and not its size. The other quantities are unchecked. No measured shift was compared for Ba. No measured shift was compared for P.", "limits": "There is no silicon channel, gate metal or fixed charge, and the layer was put at the interface by hand. The potentials have no explicit long-range electrostatics. PET-MAD's energies favour large dipoles more than r²SCAN's do, so it probably exaggerates differences between layers. The slab's free faces can set its gap. The melt's height is fixed by an assumed volume for each oxide, which the added thickness mostly repeats.", "note": "This is one small glass. Its step scatters from glass to glass by 0.6 to 1.2 V, depending on the layer, so only the mean of many is a prediction. A state's shares are as the DFT code divides it among the atoms, and another division would give other shares.", "zero_of_the_shifts": "The blank only adds HfO₂ to HfO₂, which should shift nothing, yet its vacuum step lies 0.26 ± 0.05 V from that of the stack with no layer, for an unknown cause. So the zero of these shifts is unsure by about that much, and those from the blank were mostly more negative than the measured ones.", "threshold_shift_of_all_cells_V": {"mean": -0.84, "standard_error": 0.082, "cells": 128, "mean_from_the_stack_with_no_layer": -0.575}, "r2SCAN": {"vacuum_step_hafnia_less_silica_eV": -0.56, "slab_gap_eV": 4.463, "highest_filled_state_shares": {"Si": 0.0, "O": 0.96, "Hf": 0.01, "P": 0.02, "Ba": 0.01}, "lowest_empty_state_shares": {"Si": 0.0, "O": 0.4, "Hf": 0.6, "P": 0.0, "Ba": 0.0}, "threshold_shift_V": -0.687, "largest_force_left_eV_per_angstrom": 0.075, "dopants": {"Ba": {"effective_coordination_number": 5.68, "oxygen_bond_angstrom": 2.755, "share_of_its_oxygens_on_Si": 0.24, "share_of_its_oxygens_on_Hf": 0.43}, "P": {"effective_coordination_number": 3.92, "oxygen_bond_angstrom": 1.543, "share_of_its_oxygens_on_Si": 0.0, "share_of_its_oxygens_on_Hf": 0.56}}, "Si_O_Si_bridges": 47, "oxygens_on_one_Si": 2, "O_O_bonds": 0}, "structure_from_the_learned_potentials": {"cell_angstrom": [10.5, 10.5, 30.0], "elements": "Si O O O O O O Si O Si O O Si O Si Si O O O O O O O Si O Si Si Si O Si O O Si O Si O O O Si Si O O O O O O Si Si O O O O O O Si Si O O O O O Si Si O O O O Si O Si O Si Hf O O Hf O O Hf Hf Hf O O Hf O O Hf O O O O O O Hf Hf O O Hf O O O O O O O O Hf O O Hf O O Hf Hf O O Hf O O O O O O Hf O Hf O O O Hf O O O Hf Hf Hf Hf O O O O O Hf Hf P Ba Ba O O O O O O O P Ba O O O P P O O O Ba O", "tags": "1110101010101110100110010101011000111110100101100001110011010011010000012111122211122211212122121112111211122212212212112221211112122121212122221111111111111111111111", "positions_angstrom": [[6.268, 4.05, 11.532], [2.244, 0.133, 10.818], [2.403, 5.729, 12.261], [4.388, 4.452, 6.108], [3.632, 6.434, 9.818], [7.135, 4.186, 6.04], [2.378, 2.401, 11.859], [8.097, 5.47, 6.416], [6.453, 2.588, 12.193], [2.338, 1.19, 5.852], [6.444, 1.223, 9.863], [5.652, 2.505, 7.485], [4.734, 7.601, 9.588], [7.716, 6.407, 10.04], [0.758, 5.504, 12.579], [0.326, 8.301, 8.477], [8.216, 9.395, 14.414], [5.387, 7.601, 8.085], [7.51, 8.94, 7.019], [7.208, 10.494, 12.117], [4.039, 8.991, 10.037], [2.685, 3.723, 7.82], [7.8, 0.941, 7.609], [1.364, 3.281, 10.915], [9.202, 10.196, 5.463], [6.234, 1.117, 11.472], [0.176, 9.542, 5.795], [3.327, 5.312, 10.95], [9.549, 5.746, 5.715], [3.282, 1.334, 11.02], [10.284, 6.647, 11.891], [5.148, 8.707, 5.823], [6.307, 1.23, 8.257], [0.181, 9.492, 7.409], [2.458, 9.131, 10.331], [6.859, 5.38, 12.337], [9.934, 8.274, 9.816], [4.704, 4.478, 11.308], [7.378, 5.104, 9.127], [5.132, 10.328, 6.08], [7.242, 3.919, 10.226], [1.743, 5.409, 5.88], [5.978, 4.854, 8.322], [2.292, 4.377, 10.182], [0.517, 6.892, 7.687], [3.546, 1.925, 9.519], [7.006, 6.775, 11.441], [0.481, 6.482, 6.113], [0.49, 7.967, 5.327], [2.345, 2.781, 5.394], [3.814, 0.568, 5.534], [9.694, 9.315, 12.197], [1.834, 8.648, 8.955], [0.313, 4.077, 11.835], [2.765, 4.144, 6.25], [6.256, 7.944, 6.755], [4.832, 5.508, 16.083], [7.664, 7.829, 12.435], [8.501, 5.274, 7.991], [4.646, 0.848, 11.732], [6.557, 0.323, 5.417], [7.849, 10.387, 6.348], [8.174, 9.365, 12.847], [1.597, 8.368, 11.492], [1.267, 0.123, 5.222], [0.956, 2.428, 9.578], [5.297, 0.058, 7.705], [2.272, 2.344, 8.565], [1.971, 1.234, 7.436], [5.749, 4.013, 6.931], [7.004, 6.656, 6.136], [10.482, 8.162, 11.366], [10.039, 2.206, 24.342], [2.059, 0.367, 21.092], [7.627, 4.594, 16.79], [0.755, 5.744, 20.581], [10.229, 6.23, 18.509], [3.641, 3.955, 24.769], [2.198, 7.453, 23.247], [4.789, 5.703, 24.335], [3.329, 3.811, 19.615], [7.604, 5.679, 19.245], [4.832, 7.244, 20.558], [10.037, 5.705, 24.351], [6.039, 5.704, 22.75], [6.081, 0.453, 24.716], [0.362, 2.196, 20.582], [1.861, 2.276, 19.275], [8.889, 7.456, 24.778], [6.926, 2.976, 18.755], [8.892, 0.462, 24.777], [10.237, 3.463, 17.052], [8.89, 3.954, 24.772], [4.788, 9.201, 24.341], [0.594, 9.231, 20.613], [0.788, 9.198, 22.766], [4.415, 1.914, 19.685], [8.686, 4.02, 18.49], [10.002, 4.136, 20.187], [0.832, 3.957, 24.715], [7.244, 7.427, 21.155], [4.98, 4.964, 18.85], [1.908, 4.016, 21.14], [3.316, 9.202, 22.953], [9.96, 7.43, 20.856], [0.722, 1.024, 17.064], [3.308, 7.62, 19.356], [8.568, 2.206, 22.953], [0.832, 0.455, 24.716], [7.454, 7.455, 23.244], [4.388, 9.586, 19.671], [3.64, 7.453, 24.768], [10.04, 9.205, 24.353], [6.007, 5.54, 20.619], [8.567, 9.207, 22.966], [3.313, 5.704, 22.952], [5.8, 4.058, 17.25], [0.795, 2.204, 22.76], [7.289, 3.941, 21.18], [6.835, 0.492, 21.046], [0.787, 5.708, 22.764], [3.319, 2.202, 22.959], [6.082, 3.96, 24.716], [6.13, 2.355, 20.633], [3.641, 0.451, 24.772], [6.035, 9.131, 20.636], [10.036, 0.373, 20.737], [4.709, 3.98, 21.08], [2.346, 5.696, 19.197], [7.455, 0.456, 23.249], [2.011, 7.503, 21.055], [8.566, 5.706, 22.963], [6.08, 7.45, 24.712], [8.436, 7.458, 19.497], [7.452, 3.957, 23.244], [2.995, 0.51, 19.268], [4.788, 2.204, 24.348], [1.996, 9.208, 19.008], [6.042, 2.21, 22.765], [0.873, 7.607, 16.65], [0.831, 7.456, 24.725], [6.042, 9.2, 22.759], [2.203, 3.953, 23.243], [2.204, 0.452, 23.245], [10.223, 7.548, 17.602], [7.072, 10.08, 16.574], [8.192, 6.354, 14.812], [8.8, 7.529, 17.028], [5.378, 2.252, 16.251], [3.552, 3.273, 17.424], [7.191, 8.931, 19.042], [3.426, 7.431, 15.217], [5.939, 7.733, 15.731], [8.794, 1.448, 16.501], [3.843, 2.035, 16.474], [1.925, 9.797, 15.563], [5.638, 7.391, 10.92], [2.996, 2.044, 15.245], [0.382, 5.486, 14.114], [4.618, 7.079, 16.089], [10.011, 1.902, 17.263], [4.194, 7.478, 17.556], [9.57, 2.03, 18.808], [10.076, 8.7, 18.657], [1.896, 5.015, 16.016], [3.655, 0.68, 17.234]]}, "structure_after_r2SCAN": {"cell_angstrom": [10.5, 10.5, 30.0], "elements": "Si O O O O O O Si O Si O O Si O Si Si O O O O O O O Si O Si Si Si O Si O O Si O Si O O O Si Si O O O O O O Si Si O O O O O O Si Si O O O O O Si Si O O O O Si O Si O Si Hf O O Hf O O Hf Hf Hf O O Hf O O Hf O O O O O O Hf Hf O O Hf O O O O O O O O Hf O O Hf O O Hf Hf O O Hf O O O O O O Hf O Hf O O O Hf O O O Hf Hf Hf Hf O O O O O Hf Hf P Ba Ba O O O O O O O P Ba O O O P P O O O Ba O", "tags": "1110101010101110100110010101011000111110100101100001110011010011010000012111122211122211212122121112111211122212212212112221211112122121212122221111111111111111111111", "positions_angstrom": [[6.34, 4.113, 11.554], [2.283, 0.128, 10.911], [2.505, 5.773, 12.275], [4.388, 4.452, 6.108], [3.688, 6.47, 9.832], [7.135, 4.186, 6.04], [2.438, 2.436, 11.863], [8.097, 5.47, 6.416], [6.51, 2.642, 12.198], [2.338, 1.19, 5.852], [6.448, 1.272, 9.855], [5.652, 2.505, 7.485], [4.769, 7.649, 9.6], [7.677, 6.465, 10.006], [0.883, 5.536, 12.65], [0.326, 8.301, 8.477], [8.423, 9.518, 14.329], [5.387, 7.601, 8.085], [7.51, 8.94, 7.019], [7.279, 10.559, 12.07], [4.052, 9.042, 9.984], [2.685, 3.723, 7.82], [7.8, 0.941, 7.609], [1.426, 3.331, 10.931], [9.202, 10.196, 5.463], [6.282, 1.179, 11.474], [0.176, 9.542, 5.795], [3.402, 5.346, 10.96], [9.549, 5.746, 5.715], [3.318, 1.347, 11.031], [10.344, 6.682, 12.036], [5.148, 8.707, 5.823], [6.307, 1.23, 8.257], [0.181, 9.492, 7.409], [2.48, 9.158, 10.31], [6.925, 5.455, 12.332], [9.959, 8.163, 9.815], [4.779, 4.524, 11.311], [7.374, 5.137, 9.127], [5.132, 10.328, 6.08], [7.297, 3.966, 10.236], [1.743, 5.409, 5.88], [5.978, 4.854, 8.322], [2.371, 4.406, 10.192], [0.517, 6.892, 7.687], [3.543, 1.894, 9.508], [7.036, 6.853, 11.444], [0.481, 6.482, 6.113], [0.49, 7.967, 5.327], [2.345, 2.781, 5.394], [3.814, 0.568, 5.534], [9.77, 9.379, 12.067], [1.828, 8.723, 8.931], [0.405, 4.142, 11.869], [2.765, 4.144, 6.25], [6.256, 7.944, 6.755], [5.673, 5.637, 15.998], [7.752, 7.914, 12.385], [8.501, 5.274, 7.991], [4.695, 0.892, 11.742], [6.557, 0.323, 5.417], [7.849, 10.387, 6.348], [8.284, 9.451, 12.78], [1.652, 8.31, 11.426], [1.267, 0.123, 5.222], [0.984, 2.477, 9.6], [5.297, 0.058, 7.705], [2.272, 2.344, 8.565], [1.971, 1.234, 7.436], [5.749, 4.013, 6.931], [7.004, 6.656, 6.136], [10.533, 8.143, 11.36], [10.79, 2.281, 24.272], [2.814, 0.456, 21.014], [8.372, 4.668, 16.746], [1.498, 5.821, 20.512], [10.983, 6.349, 18.374], [4.392, 4.03, 24.698], [2.95, 7.528, 23.177], [5.541, 5.778, 24.264], [4.076, 3.895, 19.556], [8.366, 5.749, 19.178], [5.584, 7.319, 20.477], [10.789, 5.78, 24.28], [6.79, 5.779, 22.68], [6.832, 0.528, 24.646], [1.126, 2.275, 20.53], [2.611, 2.368, 19.216], [9.641, 7.531, 24.707], [7.655, 3.032, 18.671], [9.644, 0.537, 24.706], [10.98, 3.489, 17.005], [9.642, 4.029, 24.702], [5.539, 9.276, 24.27], [1.33, 9.314, 20.544], [1.54, 9.274, 22.695], [5.159, 1.986, 19.601], [9.425, 4.066, 18.429], [10.76, 4.222, 20.105], [1.584, 4.032, 24.645], [7.995, 7.504, 21.079], [5.732, 5.053, 18.782], [2.654, 4.088, 21.078], [4.068, 9.277, 22.883], [10.706, 7.506, 20.768], [1.534, 1.083, 17.097], [4.033, 7.712, 19.316], [9.32, 2.281, 22.883], [1.584, 0.53, 24.645], [8.206, 7.53, 23.173], [5.125, 9.657, 19.573], [4.392, 7.528, 24.697], [10.791, 9.28, 24.282], [6.77, 5.619, 20.548], [9.319, 9.282, 22.896], [4.064, 5.779, 22.881], [6.542, 4.149, 17.192], [1.547, 2.279, 22.689], [8.044, 4.005, 21.096], [7.556, 0.563, 20.979], [1.538, 5.783, 22.693], [4.071, 2.277, 22.888], [6.833, 4.035, 24.645], [6.868, 2.424, 20.563], [4.393, 0.526, 24.701], [6.763, 9.2, 20.566], [10.79, 0.454, 20.698], [5.464, 4.055, 21.009], [3.082, 5.767, 19.152], [8.207, 0.531, 23.178], [2.757, 7.588, 20.991], [9.318, 5.782, 22.892], [6.832, 7.525, 24.641], [9.171, 7.541, 19.412], [8.204, 4.032, 23.173], [3.723, 0.596, 19.179], [5.539, 2.278, 24.277], [2.722, 9.293, 18.937], [6.793, 2.285, 22.694], [1.518, 7.773, 16.496], [1.583, 7.531, 24.655], [6.793, 9.274, 22.688], [2.954, 4.028, 23.172], [2.956, 0.527, 23.174], [10.91, 7.676, 17.491], [7.684, 10.291, 16.612], [8.579, 6.51, 14.794], [9.474, 7.641, 16.959], [6.092, 2.381, 16.14], [4.268, 3.392, 17.336], [7.916, 9.013, 18.982], [4.063, 7.368, 15.088], [6.476, 7.992, 15.708], [9.625, 1.423, 16.433], [4.56, 2.164, 16.386], [2.718, 9.904, 15.531], [5.667, 7.5, 10.946], [3.703, 2.161, 15.167], [0.645, 5.509, 14.205], [5.249, 7.163, 16.009], [10.79, 1.928, 17.236], [4.742, 7.504, 17.452], [10.31, 2.074, 18.766], [10.792, 8.804, 18.572], [2.472, 5.138, 15.932], [4.416, 0.802, 17.146]]}, "run_times": ["melt and quench of 2 cells with the learned potential PET-MAD, 64 runs (166 atoms): 2,567 to 7,205 s each on 4 vCPUs (AMD EPYC, Intel Xeon).", "r²SCAN relaxation, 128 runs (166 atoms): 124 to 1,775 s each on 16 vCPUs (AMD EPYC, Intel Xeon).", "HSE06 single point, 4 runs (166 atoms): 391 to 830 s each on 16 vCPUs (AMD EPYC)."]}